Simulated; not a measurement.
{"formula": "CsIn3F10", "space_group": "Pmma", "property": "band gap under pressure", "method": {"name": "r²SCAN, from cells of slightly less and more volume with the shape and atoms relaxed, at 0 K", "program": "dft", "known_error": "In our tests of r²SCAN on nine mostly stiff crystals without moments, the gap's dE/d ln V was on average 1.0 eV from the measured one and its dE/dP 7 meV per GPa, though a soft crystal's error per GPa can be many times that."}, "notes": ["The remaining notes are on the crystal's structure and ground state.", "The gap of a halide in r²SCAN is typically 25 to 35% too narrow, by our tests."], "values": {"gap_slope_with_pressure_meV_per_GPa": 95.0, "gap_slope_with_log_volume_eV": -4.18, "least_direct_gap_slope_with_log_volume_eV": -4.18, "hydrostatic_bulk_modulus_GPa": 44.1}, "structure": {"cell": {"a": 8.142, "b": 7.778, "c": 6.822}, "sites": [["Cs", "2e", 0.25, 0, 0.0219], ["In", "2b", 0, 0.5, 0], ["In", "4h", 0, 0.2302, 0.5], ["F", "2d", 0, 0.5, 0.5], ["F", "2f", 0.25, 0.5, 0.075], ["F", "4i", 0.0286, 0, 0.6737], ["F", "4k", 0.25, 0.2207, 0.4334], ["F", "8l", 0.0445, 0.3023, 0.8032]], "relaxed_in": "r²SCAN", "starting_structure": "a calculated one from the Materials Cloud three-dimensional crystals database, as copied in the data set Massive Atomic Diversity"}, "ground_state": {"method": "r²SCAN", "program": "dft", "energy_above_hull_meV_per_atom": 0, "band_gap_eV": 4.69, "magnetic_order": "none"}, "notes_on_the_results": {"notes": ["With 2% less and more volume (steps of 0.02 in ln V), and the shape and atoms relaxed, the pressure changes by +0.95 and −0.82 GPa, which is a bulk modulus of 44.1 GPa. Each 1% of volume changes a by 0.46%, b by 0.12% and c by 0.42%.", "The r²SCAN gap changes by +83 meV when squeezed and by −85 meV when stretched, so dE/d ln V is −4.18 eV and dE/dP is 95.0 meV per GPa.", "The gap stays direct, so the least direct gap has nearly the same slope."]}, "run_times": {"this_property": ["r²SCAN relaxation in a fixed cell, 6 runs (28 atoms, 96 k-points): from 18 s (2 steps) to 28 s (5 steps) on 16 vCPUs (AMD EPYC), summing to 2.4 min.", "r²SCAN single point with band energies, 3 runs (28 atoms, 24 k-points, bands at 30 k-points): 11 to 12 s each on 16 vCPUs (AMD EPYC), summing to 35 s.", "Together these used 48 vCPU-minutes."]}}